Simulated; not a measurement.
{"formula": "Ba4Ga6O12S", "space_group": "I-43m", "property": "electronic permittivity and Born charges", "method": {"name": "HSE06 perturbation theory, with the ions held, on the structure from r²SCAN", "program": "dft", "known_error": "In our tests of HSE06 on 19 crystals without moments, the electronic permittivity was typically 2% from the measured one, and at worst 35% too low."}, "notes": ["The indices and the reflectance, at normal incidence, hold well below the gap and above the vibrations, and the polarisability is by Clausius and Mossotti's relation.", "Tensors have x along a and y in the plane of a and b, and a Born tensor is that of the atom at its site's listed position, with a row for each direction of the field.", "The structure's stability wasn't tested in HSE06.", "The remaining notes are on the crystal's structure and ground state.", "The gap in r²SCAN is typically 20 to 30% too narrow, by our tests."], "values": {"electronic_permittivity": 2.89, "refractive_index": 1.7, "principal_refractive_indices": [1.699, 1.699, 1.699], "birefringence": 0.0, "reflectance_below_the_gap": 0.067, "electronic_polarisability_Å3_per_formula_unit": 42.4, "electronic_permittivity_tensor": [[2.89, 0, 0], [0, 2.89, 0], [0, 0, 2.89]], "born_charges_e": [{"site": "Ba", "mean": 2.45, "tensor": [[2.45, -0.04, -0.04], [-0.04, 2.45, -0.04], [-0.04, -0.04, 2.45]]}, {"site": "Ga", "mean": 2.72, "tensor": [[2.53, 0, 0], [0, 2.82, 0.07], [0, -0.07, 2.82]]}, {"site": "O", "mean": -2.0, "tensor": [[-2.02, 0.72, -0.01], [0.72, -2.02, -0.01], [0, 0, -1.96]]}, {"site": "S", "mean": -2.11}]}, "structure": {"cell": {"a": 9.729}, "sites": [["Ba", "8c", 0.1849, 0.1849, 0.1849], ["Ga", "12d", 0.25, 0.5, 0], ["O", "24g", 0.1577, 0.1577, 0.4543], ["S", "2a", 0, 0, 0]], "relaxed_in": "r²SCAN", "starting_structure": "a calculated one from the Open Quantum Materials Database"}, "ground_state": {"method": "r²SCAN", "program": "dft", "energy_above_hull_meV_per_atom": 40, "magnetic_order": "none"}, "run_times": {"this_property": ["HSE06 single point (23 atoms, 3×3×3 k-mesh): 37 s on 16 vCPUs (AMD EPYC).", "HSE06 DFPT permittivity and Born charges with their ground state (23 atoms, 3×3×3 k-mesh, further k-points of its own for the field's response): 86 s on 32 vCPUs (AMD EPYC).", "Together these used 56 vCPU-minutes."]}}